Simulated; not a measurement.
{"step": "cyclo[C(CC)CHCHCCHCH]* + O* → cyclo[C(CC)CCHCCHCH]* + OH*", "face": "Ru(10-11)", "about": "Part of a network of reactions for the thermal atomic layer deposition of Ru on itself. The slab was cut from the crystal at rev-vdW-DF2's lattice (a = 2.711, c = 4.276 Å), and is 6.5 Å thick, with its lowest 50% of atoms held. In rev-vdW-DF2 its surface energy is 10% above that of the lowest face that was tried, (0001). In rev-vdW-DF2's tests of this slab with Cl, CO and an adatom, a finer k-mesh than the energies' moved an energy of adsorption by up to 0.02 eV (1.0%), a wider cell (where the site was the same) by 0.008 eV (0.4%), and more held layers by 0.09 eV (4.8%), where the percentages are of those energies' mean size.", "method": "Plane-wave PAW DFT in our DFT code. rev-vdW-DF2 made the structures and vibrations, from starts that learned potentials proposed, and r²SCAN+rVV10, optB88-vdW and RPBE are single points on those structures. optB88-vdW is close kin to rev-vdW-DF2, so their agreement shows little, and RPBE has no dispersion, so it binds large fragments too weakly. A star marks what is adsorbed. Each fragment is alone in its cell on a clean face, where a film that grows is crowded and rough. Energies are electronic, with no zero-point energy unless they say so. The slab is Ru56, with its lowest 28 atoms held, in a cell of 0.93 nm² by 22.5 Å, with a dipole correction. Its k-mesh is 2×2 shifted for structures and 3×3 for energies, which are extrapolated from a Gaussian smearing of 0.2 eV. Each energy had a search for lower electronic states. rev-vdW-DF2's also tested for a magnet, and the other methods have spin only where it found one. Wavenumbers are with the slab held still, so by the reduced mass the stretch of a bond to one of its atoms is too low, by up to about half where that atom is much the lighter. Reactants and products are each at their lowest found, and apart, from runs that aren't among those timed here. Atoms count as bonded within 1.22 times the sum of their covalent radii plus 0.1 Å, and hollows of different stacking aren't told apart.", "search": "The learned potential PET-MAD began 18 scans and 40 guesses with the bonds half made, and refined the lowest, which it also tried at 24 other places. Another learned potential climbed from 32 copies of the lowest tops. DFT tried 4 of the lowest paths, and a lower one may exist. Moves between sites and conformers are taken to be faster than the step. One calculator jumped between all these structures, which is the likely cause of any warning on its trajectory's energy.", "known_errors": ["Against 15 barriers of small molecules on Ru, Rh, Ir and NiAl, derived from measurements (three are those of functionals that match molecular beams, one of them RPBE), the mean absolute error was 0.41 eV (46% of the mean size) in rev-vdW-DF2, 0.50 (55%) in r²SCAN+rVV10, 0.35 (39%) in optB88-vdW and 0.16 (18%) in RPBE. On average rev-vdW-DF2 put the 7 from the gas 0.56 eV (77%) too low, the 5 splittings on the surface 0.29 eV (31%) too low and the 3 recombinations 0.28 eV (22%) too high. In rev-vdW-DF2, 29 differences between them of over 0.2 eV (0.87 on average) were 58% off, and 86% had the right sign. So rev-vdW-DF2 missed our pass mark (0.2 eV and 25%, with differences under 50% off and 85% right in sign). RPBE met it. Trends between faces are barely tested. No measured case had a halogen, a precursor or a large ligand, or was on Mo or a silicide.", "A random 162 steps were searched again on PET-MAD alone, about three times as hard and from another seed. In rev-vdW-DF2 its top was over 0.1 eV lower (about 14% of a typical barrier) in 24, and that much higher in 11. Only 10 of the lower ones were converged saddles that lead to the products, and those were at most 0.5 eV lower.", "As a test of the program alone, VASP made r²SCAN+rVV10 single points on the same structures for 1099 steps of smaller fragments without spin. Its barriers differed from our DFT code's by a mean 0.004 eV (0.6% of their mean size), and by at most 0.03."], "outcome": "The top is a saddle that was converged on DFT's forces, with a negative curvature along its mode. DFT relaxations from its two sides gave the structures before and after it. Those could stop at 0.05 eV/Å, so either may be a shelf and no true minimum.", "top_above_the_reactants_eV": {"rev-vdW-DF2": 1.82, "r²SCAN+rVV10": 1.88, "optB88-vdW": 1.89, "RPBE": 1.92, "range": "0.10 eV, 5% of their mean size (0.07 eV without RPBE)"}, "reaction_energy_eV": {"rev-vdW-DF2": 0.7, "r²SCAN+rVV10": 0.67, "optB88-vdW": 0.72, "RPBE": 0.76, "range": "0.09 eV, 13% of their mean size (0.05 eV without RPBE)", "signs": "agree"}, "rates": {"about": "By transition-state theory, at kT/h over the highest in free energy of the top and the two sides, with no tunnelling, diffusion or count of equivalent paths. Where two fragments meet, a constant is per site, and is to be multiplied by both coverages. The adsorbate's atoms vibrate harmonically on a rigid slab, with imaginary modes and those under 50 cm⁻¹ raised to that, which understates the entropy of what is loosely bound.", "°C": [200, 300, 400], "forward": {"rev-vdW-DF2_zero_point_change_to_the_top_eV": -0.16, "rev-vdW-DF2_prefactor_over_the_top_at_300_°C_per_s": "8.5e+12", "log10_rate_constant_per_s": {"rev-vdW-DF2": [-4.9, -1.7, 0.5], "r²SCAN+rVV10": [-5.6, -2.3, 0.0], "optB88-vdW": [-5.6, -2.3, 0.0], "RPBE": [-6.0, -2.6, -0.3], "range": [1.1, 0.9, 0.8], "range_without_RPBE": [0.7, 0.6, 0.5]}}, "backward": {"rev-vdW-DF2_zero_point_change_to_the_top_eV": -0.13, "rev-vdW-DF2_prefactor_over_the_top_at_300_°C_per_s": "5.1e+12", "log10_rate_constant_per_s": {"rev-vdW-DF2": [2.0, 3.9, 5.2], "r²SCAN+rVV10": [1.1, 3.1, 4.6], "optB88-vdW": [1.6, 3.5, 4.9], "RPBE": [1.7, 3.6, 5.0], "range": [0.9, 0.8, 0.6], "range_without_RPBE": [0.9, 0.8, 0.6]}}}, "in_rev-vdW-DF2": {"apart": {"cyclo[C(CC)CHCHCCHCH]*": "C to 4 Ru; C to 2 Ru (×2); C to 1 Ru (×5)", "O*": "O to 3 Ru", "cyclo[C(CC)CCHCCHCH]*": "C to 4 Ru; C to 2 Ru (×3); C to 1 Ru (×3)", "OH*": "O to 3 Ru"}, "along_the_path": {"before": {"eV_against_the_top_on_the_structures_mesh": -1.61, "parting_C4–H5_Å": 1.09, "forming_H5–O13_Å": 2.32, "bonded": "C to 4 Ru; C to 2 Ru; C to 1 Ru (×5); C to 3 Ru; O to 3 Ru"}, "top": {"eV_against_the_top_on_the_structures_mesh": 0.0, "parting_C4–H5_Å": 1.59, "forming_H5–O13_Å": 1.21, "bonded": "C to 4 Ru; C to 2 Ru (×3); C to 1 Ru (×4); H to 1 Ru; O to 3 Ru"}, "after": {"eV_against_the_top_on_the_structures_mesh": -0.63, "parting_C4–H5_Å": 2.91, "forming_H5–O13_Å": 0.98, "bonded": "C to 4 Ru; C to 2 Ru (×3); C to 1 Ru (×4); O to 2 Ru"}}, "at_the_top": {"bonds_to_the_slab_Å": {"C1–Ru(s)": [2.04, 2.1, 2.29, 2.39], "C2–Ru(s)": [2.06, 2.12], "C3–Ru(s)": [2.25], "C4–Ru(s)": [2.22, 2.31], "H5–Ru(s)": [1.98], "C6–Ru(s)": [2.15], "C8–Ru(s)": [2.04, 2.31], "C9–Ru(s)": [2.18], "C11–Ru(s)": [2.42], "O13–Ru(s)": [2.08, 2.15, 2.16]}, "own_bonds_Å": {"C1–C2": 1.38, "C2–C3": 1.44, "C3–C4": 1.49, "C4–C6": 1.45, "C6–C8": 1.46, "C8–C9": 1.46, "C3–C11": 1.48, "C9–C11": 1.42, "H5–O13": 1.21}, "bader_charge_e": -2.0, "bader_charges_e": {"C1": -0.42, "C2": -0.32, "C3": -0.03, "C4": -0.34, "C6": -0.11, "C8": -0.26, "C9": -0.11, "C11": -0.1, "O13": -0.94}, "work_function_eV": {"clean": 5.2, "with_it": 4.67}, "d_band_centre_of_the_bonded_atoms_when_clean_eV": -1.38, "largest_move_of_a_slab_atom_Å": 0.2, "wavenumbers_cm-1": "1463i 144 205 240 280 286 319 333 351 385 399 458 470 489 510 539 567 595 612 699 731 798 822 888 923 1005 1038 1072 1131 1175 1210 1236 1311 1344 1380 1427 2970 3058 3072", "structure_Å": "C1 0.00 0.00 0.98; C2 -0.05 1.29 1.47; C3 0.77 2.44 1.74; C4 0.11 3.78 1.64; H5 -1.43 3.46 1.88; C6 0.98 4.94 1.79; H7 0.57 5.93 2.03; C8 2.42 4.74 1.63; C9 3.01 3.50 2.13; H10 3.96 3.52 2.66; C11 2.19 2.34 2.13; H12 2.51 1.42 2.63; O13 -2.44 2.95 1.48; Ru(s) 1.07 1.56 -0.31; Ru(s) 1.16 -1.17 -0.23; Ru(s) -1.61 1.56 0.17; Ru(s) -1.48 -1.18 0.07; Ru(s) 1.14 4.31 -0.25; Ru(s) -1.50 4.30 0.08; Ru(s) 3.40 5.67 0.10; Ru(s) 3.40 2.84 0.09; Ru(s) -3.72 2.95 -0.24"}}, "run_times": ["a search for a fragment's poses with the learned potential PET-MAD (68 atoms): 650 s on 16 vCPUs (Intel Xeon).", "a search for a step's saddles with the learned potential PET-MAD (69 atoms): 575 s on 16 vCPUs (AMD EPYC).", "rev-vdW-DF2 search for a saddle and its ends in our DFT code, with the learned potential PET-MAD choosing the steps, 2 runs (69 atoms): 596 to 1,435 s each on 16 vCPUs (Intel Xeon).", "rev-vdW-DF2 relaxation of a slab in our DFT code (56 atoms): 27 s on 16 vCPUs (AMD EPYC).", "rev-vdW-DF2 single point on a slab in our DFT code, with a search for lower electronic states, 3 runs (56 to 69 atoms): 19 to 362 s each on 16 vCPUs (AMD EPYC, Intel Xeon).", "r²SCAN+rVV10 single point on a slab in our DFT code, with a search for lower electronic states, 2 runs (56 to 69 atoms): 134 to 138 s each on 16 vCPUs (AMD EPYC).", "optB88-vdW single point on a slab in our DFT code, with a search for lower electronic states, 2 runs (56 to 69 atoms): 45 to 47 s each on 16 vCPUs (AMD EPYC).", "RPBE single point on a slab in our DFT code, with a search for lower electronic states, 2 runs (56 to 69 atoms): 47 to 65 s each on 16 vCPUs (Intel Xeon).", "searches for saddles and their ends with a learned potential, and not DFT (69 atoms): 13 s on one shared H100.", "rev-vdW-DF2 force constants of an adsorbate by finite differences in our DFT code, 3 runs (69 atoms): 362 to 1,134 s each on 16 vCPUs (AMD EPYC, Intel Xeon)."]}